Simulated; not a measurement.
{"formula": "YFeCo2", "space_group": "R-3m", "property": "relaxed structure and formation energy", "method": {"name": "r²SCAN", "program": "dft", "known_error": "On magnetic metals in our tests, it missed measured formation enthalpies by 0.08 eV per atom and volumes by 2% on average. Its competing phases and elements may have used any of our builds. Put on one zero, their energies agreed within 0.13 meV per atom in nine of ten, but about one magnetic run in fifty ended in another state."}, "notes": ["A learned potential took the relaxation's first steps, and DFT finished it. No distortion of lower symmetry was looked for, except any that an order of spins or orbitals brings, so the crystal may be unstable against one.", "The hull is built from a list of measured and predicted phases of these elements, in the same method. Most of those were relaxed by a learned potential and then loosely by DFT, which in a few left the potential's cell as it was.", "In our tests the cohesive energies of 22 transition metals missed by 0.4 eV per atom on average, and a compound carries its elements' errors in proportion.", "The states at the Fermi level are averaged over about 0.1 eV.", "A label such as Y1 counts that element's sites, in the structure's order.", "The formation energy is relative to hcp Y (ferromagnetic in r²SCAN, unlike the real metal; the moments lower that metal by about 40 meV per Y atom), ferromagnetic bcc Fe and ferromagnetic fcc Co (lower in r²SCAN than its usual form).", "Our list of phases has no other structure of this formula, so none was compared.", "r²SCAN puts the magnetic metals Cr, Fe and Co too low in energy beside many of their compounds, so one that has been made can seem unstable, most of all where that element is among its competing phases. In our tests, the formation energies of CoSb, Co₂P, Zr₂Co, HfCo₂, FeGe, FeSi and Cr₃Si lay about 0.1 to 0.2 eV per atom above measured ones, but those of Pt's alloys with Cr or Fe (CrPt₃, FePt, FePt₃ and Fe₃Pt) lay about as far below.", "r²SCAN can give a metal moments that are too large, or that the real one lacks, and can choose the wrong order."], "values": {"formation_energy_eV_per_atom": -0.119, "energy_above_hull_meV_per_atom": 49, "cohesive_energy_eV_per_atom": 4.68, "band_gap_eV": 0.0, "states_at_fermi_level_per_eV_per_atom": 0.63, "unenhanced_sommerfeld_coefficient_mJ_per_K2_per_mol_of_atoms": 1.49, "density_g_per_cm3": 7.31, "volume_Å3_per_atom": 14.92, "magnetic_order": "ferromagnetic", "kind_of_order_is_decided_in_this_method": true, "net_moment_μB_per_formula_unit": 4.85, "dimensions_of_bonding": 3, "is_polar": false, "nearest_neighbours_Å": {"Fe–Co": 2.42, "Y–Co": 2.94, "Y–Fe": 2.96}, "neighbours": {"Y1": "6 Fe at 2.96 Å, 12 Co at 3.20 Å and 2 Y at 3.34 Å", "Y2": "9 Co (6 at 2.94 and 3 at 2.98 Å), 3 Fe at 3.02 Å and 4 Y (3 at 3.18 and 1 at 3.34 Å)", "Fe1": "6 Co at 2.49 Å and 6 Y at 3.02 Å [icosahedron]", "Fe2": "6 Co (3 at 2.42 and 3 at 2.43 Å), 3 Y at 2.96 Å and 3 Fe at 2.96 Å", "Co": "3 Fe (1 at 2.42, 1 at 2.43 and 1 at 2.49 Å), 4 Co (2 at 2.56 and 2 at 2.57 Å) and 5 Y (2 at 2.94, 1 at 2.98 and 2 at 3.20 Å) [icosahedron]"}, "lowest_mixture_of_other_formulas": [{"formula": "FeCo", "space_group": "Pm-3m", "share_of_atoms": 0.5, "formation_energy_eV_per_atom": -0.219, "structure_is_from": "the Materials Project"}, {"formula": "YCo", "space_group": "R-3m", "share_of_atoms": 0.5, "formation_energy_eV_per_atom": -0.116, "structure_is_from": "the Materials Project"}], "energy_above_that_mixture_meV_per_atom": 49}, "structure": {"cell": {"a": 5.132, "c": 23.545}, "sites": [["Y", "3a", 0, 0, 0], ["Y", "6c", 0, 0, 0.142], ["Fe", "3b", 0, 0, 0.5], ["Fe", "6c", 0, 0, 0.3331], ["Co", "18h", 0.167, 0.833, 0.2519]], "relaxed_in": "r²SCAN", "before_relaxation": {"source": "a calculated one from the Open Quantum Materials Database", "space_group": "R-3m", "cell": {"a": 5.087, "c": 23.646}, "sites": [["Y", "3a", 0, 0, 0], ["Y", "6c", 0, 0, 0.1409], ["Fe", "3b", 0, 0, 0.5], ["Fe", "6c", 0, 0, 0.333], ["Co", "18h", 0.1667, 0.8333, 0.2519]]}}, "notes_on_the_results": {"notes": ["The relaxed crystal is itself among the listed phases, one from OQMD."]}, "run_times": {"relaxation_and_ground_state": ["The learned potential PET-OMat, first guess at the structure, which DFT may not use (12 atoms): 8 s on 4 vCPUs (Intel Xeon).", "r²SCAN single point, 2 runs (12 atoms, spin-polarised): 33 s (64 k-points) and 52 s (256 k-points, light settings) on 4 vCPUs.", "r²SCAN relaxation, 4 runs (spin-polarised): from 14 s (12 atoms, 256 k-points, 3 steps) to 72 s (24 atoms, 120 k-points, 8 steps) on 16 vCPUs (AMD EPYC), summing to 2.0 min.", "r²SCAN single point, 7 runs (12 atoms, 256 k-points, light settings): from 22 s to 57 s (spin-polarised) on 4 vCPUs, summing to 4.7 min.", "r²SCAN single point, 8 runs (spin-polarised): from 10 s to 64 s (both of those: 24 atoms, 128 k-points, light settings) on 16 vCPUs, summing to 4.3 min.", "r²SCAN single point with band energies (12 atoms, 500 k-points, bands at 150 k-points, spin-polarised): 20 s on 16 vCPUs (AMD EPYC).", "Together these used 2.2 vCPU-hours."]}}